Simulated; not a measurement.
{"formula": "NaAgTc2O8", "space_group": "P-3m1", "property": "band gap", "method": {"name": "HSE06, without phonons or spin–orbit coupling, but for the values that name the coupling", "program": "dft", "known_error": "In our tests on 25 oxides of early transition metals to which it gave 2 to 4 eV, HSE06 missed the measured gap, mostly an edge of absorption, by 0.4 eV on average, and was usually too wide."}, "structure": {"cell": {"a": 5.907, "c": 6.639}, "sites": [["Na", "1a", 0, 0, 0], ["Ag", "1b", 0, 0, 0.5], ["Tc", "2d", "1/3", "2/3", 0.1798], ["O", "2d", "1/3", "2/3", 0.9242], ["O", "6i", 0.1731, 0.8269, 0.2608]], "relaxed_in": "r²SCAN", "starting_structure": "a calculated one from the Alexandria database"}, "values": {"band_gap_eV": 3.44, "gap_type": "indirect", "valence_top_at": "Γ", "conduction_bottom_at": "L", "least_direct_gap_eV": 3.5, "least_direct_gap_at": "L", "band_gap_with_spin_orbit_eV": 3.35}, "ground_state": {"method": "r²SCAN", "program": "dft", "energy_above_hull_meV_per_atom": 40, "band_gap_eV": 2.36, "magnetic_order": "none"}, "notes_on_the_results": {"notes": ["The gap with spin–orbit coupling is HSE06's, less the 0.09 eV that the coupling takes from the gap in r²SCAN on this structure."]}, "run_times": {"this_property": ["HSE06 single point with band energies (12 atoms, 4×4×4 k-mesh, bands at 2 k-points): 25 s on 16 vCPUs (Intel Xeon).", "r²SCAN+SOC single point with band energies (12 atoms, 4×4×4 k-mesh, with a search for the band edges over many further k-points): 8 s on 16 vCPUs (Intel Xeon).", "Together these used 8.8 vCPU-minutes.", "Of these, the runs added for a study of the band edges with spin–orbit coupling (methods run: r²SCAN+SOC) used 2.1 vCPU-minutes.", "A calculation may also rest on runs that weren't added for it."]}}